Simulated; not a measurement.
{"formula": "SrCa3Hf4O12", "space_group": "Pm", "property": "point defect", "of": {"defect": "Ca vacancy", "site": ["Ca", "1b", 0.4986, 0.5, 0.415]}, "method": {"name": "HSE06 supercell at one k-point, with the atoms held where r²SCAN left them after a search in PBEsol, and corrected for its size", "program": "VASP 6.6.1, with our DFT code for the band gap and the permittivities, and pydefect 0.10.1 for the correction", "known_error": "This sort of defect wasn't checked systematically, but donors' levels deeper than 0.1 eV were 0.3 eV from measured ones on average, and anion vacancies' 0.5 eV; it binds localised holes less deeply than our study in r²SCAN, by up to 2 eV in the widest gaps."}, "notes": ["At a charge of 0 or above, the vacancy's holes can bond the anions around it in many ways. So further starting structures brought those anions together, or moved one towards the empty site. The most promising new structures, if any, were also relaxed in r²SCAN, and count where it finds them clearly lower. A still lower one isn't ruled out.", "Only the nearest neighbours are listed, so longer bonds may be left out.", "The remaining notes are on the crystal's structure and ground state.", "The gap in r²SCAN is typically 20 to 30% too narrow, by our tests."], "caution": "Some of these results are doubtful; see the notes after them.", "structure": {"cell": {"a": 5.61, "b": 8.022, "c": 5.752, "beta": 89.91}, "sites": [["Sr", "1a", -0.0015, 0, -0.0039], ["Ca", "1a", 0.4754, 0, 0.5063], ["Ca", "1b", 0.4986, 0.5, 0.415], ["Ca", "1b", 0.9782, 0.5, 0.9064], ["Hf", "2c", 0.4884, 0.2531, 0.9591], ["Hf", "2c", 0.9896, 0.2522, 0.4565], ["O", "1a", 0.5664, 0, 0.9201], ["O", "1a", 0.8894, 0, 0.4405], ["O", "1b", 0.0891, 0.5, 0.4894], ["O", "1b", 0.3858, 0.5, 1.0015], ["O", "2c", 0.1965, 0.2093, 0.7491], ["O", "2c", 0.2914, 0.1982, 0.2582], ["O", "2c", 0.6947, 0.3063, 0.6648], ["O", "2c", 0.7904, 0.3024, 0.1591]], "relaxed_in": "r²SCAN", "starting_structure": "a calculated one from the Materials Project"}, "values": {"host_band_gap_eV": 6.07, "stable_charges": null, "transition_levels": [{"charges": "+4/+2", "above_valence_band_eV": null, "below_conduction_band_eV": null}, {"charges": "+2/-2", "above_valence_band_eV": 1.23, "below_conduction_band_eV": 4.84}]}, "ground_state": {"method": "r²SCAN", "program": "our DFT code", "energy_above_hull_meV_per_atom": 8, "magnetic_order": "none"}, "notes_on_the_results": {"notes": ["Charges from +4 to −2 were calculated, in a supercell of 80 atoms whose images lie 11.2 Å apart. There, at one mean-value k-point, away from Γ, VASP relaxed 56 defect structures with PBEsol, and then, with r²SCAN, the best at each charge that the defect held. A relaxation stops, often at its first step in the second functional, once it is predicted to gain under 4 meV more in the first or 8 meV in the second, and that gain is counted. One that runs out of steps may have up to 50 meV left. The size correction (after Kumagai and Oba) uses a static permittivity of 24 to 37 by axis. Of three sites it is on the one that is lowest at a charge of −2, by 0.03 and 0.05 eV in PBEsol. Its other charges were started only there, and on another site its levels may differ.", "VASP then ran HSE06 on six of the defect's structures and on the perfect cell, with the atoms held. Those are the states that were stable in r²SCAN or might become so, and the hybrid hasn't tested any other charge. The valence-band top is the perfect cell's highest level, moved by r²SCAN's step from its k-point to the true top, and the gap of 6.1 eV is HSE06's by our DFT code. These values leave out spin–orbit coupling, which narrows the ground state's gap by 0.08 eV.", "As the Fermi level rises through the gap, the defect's charge seems to go from +4 to +2, then −2. (+4/+2) isn't settled: at a charge of +3, its electron might trap itself in so polar a crystal, and no distortion that would trap it was calculated. Whatever that state's energy, the charges +4 and +2 cross 0.43 eV above the valence-band top and 5.64 eV below the conduction-band bottom. The charge of +2 may not be stable at all, since the state at a charge of +3 may lie lower. (+2/−2) lies 1.23 eV above the valence-band top and 4.84 eV below the conduction-band bottom. It takes more than one electron at once (negative U), and there the charge +1 lies 0.09 eV higher, 0 lies 0.29 eV higher and −1 lies 0.16 eV higher.", "Counting from the valence-band top, the study from r²SCAN's energies, in the same gap, has (+4/+2) unsettled at 0.32 eV; (+2/−1) at 1.06 eV; (−1/−2) at 1.34 eV. That study's energy at a charge of −1 isn't plain r²SCAN's, whose self-interaction tends to spread a carrier. The trapped hole's energy is taken from its orbital, as calculated in the same structure without that carrier.", "At a charge of −2, its 8 nearest O (at first 2.34 to 2.83 Å away) move about 0.2 Å outwards. At a charge of +2, one O atom nearby moves 2.9 Å, into the empty site, and then has 2 O at 1.47 Å. At a charge of +4, one O atom nearby moves 2.9 Å, into the empty site, and then has 2 O at 1.47 Å, and 5 atoms have between them formed 3 O–O bonds of 1.47 to 1.52 Å.", "At a charge of 0, HSE06 leaves a force of 1.1 eV/Å, net of any in the perfect cell, on an atom of a localised state that misses being stable by 0.29 eV, so that state might gain up to some tenths of an eV by relaxing. With self-interaction taken out, the study in r²SCAN traps a hole 1.34 eV from the valence-band top, at a charge of −1. Methods can differ by half an eV or more on such a carrier, even on one structure.", "HSE06 often makes so wide a gap too narrow, by a few tenths of an eV or, in the widest, by over 2 eV, so levels may lie further from one edge or both than is given, and one just inside the true gap may be missed."]}, "run_times": {"this_property": ["Our DFT code, r²SCAN single point (20 atoms, 36 k-points): 23 s on 4 vCPUs (Intel Xeon).", "Our DFT code, HSE06 single point with band energies (20 atoms, 24 k-points, bands at 1 k-point): 90 s on 16 vCPUs (Intel Xeon).", "Our DFT code, r²SCAN single point with band energies (20 atoms, 84 k-points, bands at 4 k-points): 39 s on 4 vCPUs (Intel Xeon).", "Our DFT code, r²SCAN DFPT Γ-point phonons, permittivity and Born charges with their ground state (20 atoms, 36 k-points, further k-points of its own for the field's response): 93 s on 16 vCPUs (AMD EPYC).", "pydefect, finite-size charge corrections, 60 runs: 1 to 4 s each on 4 vCPUs, summing to 2.2 min.", "Its runs, timed or not, include those on the perfect crystal, and the semilocal search for the defect's structures."]}}